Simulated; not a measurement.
{"material": "amorphous SiO₂/largely crystalline HfO₂ with an oxide layer of 50% P and 50% Y", "family": "dipole layers between amorphous silica and largely crystalline hafnia", "design": {"dopant": "P", "codopant": "Y", "share": 50}, "added_cations_1e14_per_cm2": {"P": 3.63, "Y": 3.63}, "method": "Learned potentials made this structure. NEP89 quenched the two films, and PET-MAD relaxed them, and then, with every mass set to 25 u, melted the middle of the stack at 5000 K, held it at 3200 K for 4.5 ps, cooled it to 1400 K in 9 ps and then to 100 K, and relaxed it. r²SCAN at 500 eV (PAW, Γ point, dipole correction) then relaxed it for up to 12 steps, towards 0.12 eV/Å. Atoms tagged 0 stayed where the potentials put them, and those tagged 2 moved as one body. A threshold shift is the vacuum step of a blank, which is the same stack with a layer of HfO₂, less this stack's. In trials with P alone, no chain of bonds joined the silica to the hafnia in 3 of 16 cells. The shift of such a cell is that of two separate faces with the oxide between them, and not of a bonded gate stack.", "check_against_measurements": "This method missed its check: for six elements, differences between mean shifts were 0.32 V off, where 0.25 was allowed and predicting no change gives 0.44. That supports a large change's direction, and not its size. The other quantities are unchecked. No measured shift was compared for P. Measured with Y alone, in other stacks: −0.14 V for 0.1 nm of its oxide, and −0.22 V for 0.7 nm (Zheng et al., IEEE Transactions on Electron Devices, 2022).", "limits": "There is no silicon channel, gate metal or fixed charge, and the layer was put at the interface by hand. The potentials have no explicit long-range electrostatics. PET-MAD's energies favour large dipoles more than r²SCAN's do, so it probably exaggerates differences between layers. The slab's free faces can set its gap.", "note": "This is one small glass. Its step scatters by about 0.8 V from glass to glass, so only the mean of many is a prediction. A state's shares are as the DFT code divides it among the atoms, and another division would give other shares.", "caution": "Some of these results are doubtful; see the notes after them.", "zero_of_the_shifts": "The blank only adds HfO₂ to HfO₂, which should shift nothing, yet its vacuum step lies 0.26 ± 0.05 V from that of the stack with no layer, for an unknown cause. So the zero of these shifts is unsure by about that much, and those from the blank were mostly more negative than the measured ones.", "threshold_shift_of_all_cells_V": {"mean": -0.352, "standard_error": 0.103, "cells": 126, "mean_from_the_stack_with_no_layer": -0.091}, "r2SCAN": {"vacuum_step_hafnia_less_silica_eV": -1.268, "slab_gap_eV": 4.081, "highest_filled_state_shares": {"O": 0.96, "Si": 0.0, "Hf": 0.03, "Y": 0.01, "P": 0.0}, "lowest_empty_state_shares": {"O": 0.44, "Si": 0.0, "Hf": 0.49, "Y": 0.07, "P": 0.0}, "threshold_shift_V": 0.177, "largest_force_left_eV_per_angstrom": 0.092, "dopants": {"P": {"effective_coordination_number": 3.95, "oxygen_bond_angstrom": 1.536, "share_of_its_oxygens_on_Si": 0.07, "share_of_its_oxygens_on_Hf": 0.6}, "Y": {"effective_coordination_number": 4.93, "oxygen_bond_angstrom": 2.233, "share_of_its_oxygens_on_Si": 0.15, "share_of_its_oxygens_on_Hf": 0.7}}, "Si_O_Si_bridges": 47, "oxygens_on_one_Si": 3, "O_O_bonds": 0}, "structure_from_the_learned_potentials": {"cell_angstrom": [10.5, 10.5, 30.0], "elements": "O O O Si O O Si Si O O O O O O Si O O Si Si O O O Si O O Si Si Si Si O O O Si Si O O O O O O O O O Si O Si O O O O O O Si Si Si O Si O Si O Si O O Si O Si Si O O O O O O O Hf Hf O O O Hf O O O Hf O Hf Hf O O O O Hf O Hf O O Hf O Hf O Hf O O Hf O Hf O O O O O O Hf O O O O Hf Hf Hf O O O O O Hf O Hf O O O Hf Hf Hf O O Hf O Hf O O O O O O O O Y O O P O O O O Y O O O O P P O O O Y Y P", "tags": "010101000100110001111001111100000010100001110011001100111000000011110011212111122111122221111111211112222122122221112211222111121211211221221121111111111111111111111111", "positions_angstrom": [[1.491, 1.993, 8.876], [2.198, 7.491, 13.787], [9.067, 2.102, 5.37], [5.34, 8.435, 11.802], [9.126, 8.83, 7.528], [2.793, 5.909, 12.027], [10.117, 4.784, 8.252], [3.852, 3.66, 6.539], [1.049, 8.034, 7.594], [5.198, 8.345, 10.199], [8.272, 7.332, 5.527], [5.706, 0.946, 8.097], [7.374, 2.193, 9.776], [0.37, 10.087, 9.227], [5.2, 6.271, 7.154], [8.322, 10.027, 5.332], [3.523, 3.583, 8.099], [0.724, 0.998, 9.92], [2.015, 4.555, 11.723], [2.103, 4.22, 10.146], [8.739, 8.942, 11.875], [2.605, 4.09, 5.627], [10.39, 8.672, 8.53], [1.648, 0.853, 11.298], [9.036, 6.363, 11.852], [8.474, 2.226, 10.973], [7.639, 10.091, 11.483], [9.604, 4.88, 11.387], [1.323, 4.971, 6.001], [8.034, 4.657, 5.724], [4.728, 7.453, 6.148], [4.507, 6.543, 8.601], [7.152, 0.854, 8.848], [3.943, 8.838, 6.443], [2.658, 7.762, 10.317], [4.949, 4.838, 6.449], [9.941, 4.83, 9.824], [9.481, 3.463, 7.548], [6.614, 1.457, 5.651], [8.233, 0.871, 7.629], [0.058, 4.29, 5.262], [7.485, 10.125, 9.851], [4.196, 4.014, 16.398], [3.902, 7.89, 9.297], [1.112, 4.947, 7.629], [1.286, 8.006, 5.982], [9.916, 1.825, 10.373], [3.672, 2.127, 10.408], [4.82, 10.1, 6.017], [6.773, 6.34, 7.415], [8.535, 3.696, 11.686], [9.868, 7.746, 9.744], [9.26, 3.594, 5.93], [5.319, 1.043, 6.507], [2.73, 2.975, 9.327], [3.8, 8.524, 12.405], [2.902, 1.772, 11.808], [9.29, 6.03, 7.612], [9.034, 8.709, 5.903], [0.013, 8.662, 5.254], [8.076, 6.075, 6.531], [2.578, 8.879, 5.593], [1.52, 6.485, 5.504], [8.101, 0.973, 6.006], [6.182, 9.806, 12.108], [2.393, 7.538, 12.034], [9.779, 7.799, 11.346], [0.755, 7.923, 11.93], [3.565, 8.89, 8.023], [4.25, 2.17, 6.111], [2.534, 3.206, 12.457], [8.807, 2.324, 16.0], [6.87, 5.306, 24.04], [4.842, 1.802, 18.24], [4.158, 5.543, 24.14], [4.826, 9.015, 20.459], [2.776, 7.793, 16.289], [5.09, 3.329, 20.843], [3.711, 1.033, 13.067], [4.274, 1.64, 24.179], [8.182, 0.191, 24.182], [6.67, 8.194, 19.684], [6.264, 0.055, 20.619], [1.381, 6.627, 15.378], [4.059, 9.408, 18.569], [6.939, 7.233, 23.354], [1.376, 3.499, 22.571], [5.236, 7.256, 24.573], [10.455, 3.423, 24.159], [0.891, 6.547, 17.492], [1.376, 8.823, 18.96], [0.895, 5.349, 19.611], [7.903, 7.817, 15.812], [6.632, 8.214, 17.291], [8.262, 1.279, 21.843], [5.171, 1.466, 15.223], [9.532, 9.013, 23.975], [4.899, 7.0, 17.576], [4.016, 5.056, 20.342], [9.948, 6.586, 15.182], [9.149, 2.512, 20.515], [7.998, 7.991, 24.746], [8.285, 6.116, 22.209], [9.148, 5.043, 23.734], [5.665, 1.89, 22.746], [4.784, 0.193, 17.094], [2.688, 2.049, 23.098], [4.868, 5.33, 22.325], [1.729, 0.242, 20.543], [2.304, 4.955, 23.577], [2.952, 10.432, 24.339], [8.457, 8.946, 22.265], [6.36, 3.811, 22.592], [8.039, 1.68, 19.118], [4.172, 7.143, 20.24], [1.501, 6.734, 20.877], [10.231, 6.703, 24.22], [4.147, 8.87, 23.809], [9.322, 6.788, 17.21], [7.916, 9.948, 19.436], [4.605, 3.59, 24.654], [5.466, 10.45, 24.3], [7.993, 3.23, 23.638], [7.0, 3.537, 17.312], [2.781, 5.53, 18.754], [2.919, 7.534, 18.261], [2.26, 4.115, 20.836], [9.359, 1.735, 23.516], [7.644, 3.845, 20.793], [0.18, 0.285, 24.127], [5.454, 9.166, 15.922], [6.156, 2.801, 19.218], [6.802, 0.05, 22.674], [5.725, 5.283, 16.868], [9.932, 10.388, 19.771], [2.851, 7.283, 24.035], [1.661, 0.153, 22.606], [7.387, 6.215, 17.715], [1.267, 6.76, 22.828], [5.772, 8.704, 22.406], [0.2, 1.893, 21.931], [10.46, 4.916, 22.069], [0.809, 8.729, 22.942], [3.437, 9.494, 21.985], [8.677, 8.534, 18.142], [5.57, 4.799, 18.982], [8.098, 1.05, 12.027], [7.626, 6.558, 14.132], [0.017, 3.397, 19.364], [5.64, 6.276, 15.143], [8.21, 3.686, 16.308], [6.657, 10.224, 17.86], [1.109, 0.652, 18.114], [0.467, 4.691, 12.211], [7.587, 4.527, 15.191], [4.297, 7.913, 14.627], [2.9, 2.519, 14.846], [3.192, 0.096, 15.425], [9.558, 6.103, 19.253], [6.047, 7.348, 12.748], [0.936, 10.238, 19.33], [2.825, 3.725, 15.866], [9.363, 4.477, 16.984], [2.285, 4.874, 15.022], [1.849, 3.325, 16.927], [0.029, 2.386, 17.436], [7.632, 6.141, 20.009], [3.808, 1.237, 14.63]]}, "structure_after_r2SCAN": {"cell_angstrom": [10.5, 10.5, 30.0], "elements": "O O O Si O O Si Si O O O O O O Si O O Si Si O O O Si O O Si Si Si Si O O O Si Si O O O O O O O O O Si O Si O O O O O O Si Si Si O Si O Si O Si O O Si O Si Si O O O O O O O Hf Hf O O O Hf O O O Hf O Hf Hf O O O O Hf O Hf O O Hf O Hf O Hf O O Hf O Hf O O O O O O Hf O O O O Hf Hf Hf O O O O O Hf O Hf O O O Hf Hf Hf O O Hf O Hf O O O O O O O O Y O O P O O O O Y O O O O P P O O O Y Y P", "tags": "010101000100110001111001111100000010100001110011001100111000000011110011212111122111122221111111211112222122122221112211222111121211211221221121111111111111111111111111", "positions_angstrom": [[1.491, 1.993, 8.876], [2.027, 7.271, 13.699], [9.067, 2.102, 5.37], [5.249, 8.422, 11.818], [9.126, 8.83, 7.528], [2.836, 5.878, 11.931], [10.117, 4.784, 8.252], [3.852, 3.66, 6.539], [1.049, 8.034, 7.594], [5.115, 8.374, 10.215], [8.272, 7.332, 5.527], [5.706, 0.946, 8.097], [7.357, 2.194, 9.778], [0.36, 10.087, 9.212], [5.2, 6.271, 7.154], [8.322, 10.027, 5.332], [3.523, 3.583, 8.099], [0.698, 1.003, 9.902], [2.044, 4.518, 11.711], [2.095, 4.175, 10.139], [8.684, 8.918, 11.843], [2.605, 4.09, 5.627], [10.39, 8.672, 8.53], [1.601, 0.867, 11.279], [9.032, 6.333, 11.82], [8.452, 2.206, 10.981], [7.577, 10.067, 11.486], [9.621, 4.855, 11.382], [1.323, 4.971, 6.001], [8.034, 4.657, 5.724], [4.728, 7.453, 6.148], [4.507, 6.543, 8.601], [7.152, 0.854, 8.848], [3.943, 8.838, 6.443], [2.596, 7.728, 10.266], [4.949, 4.838, 6.449], [9.948, 4.806, 9.822], [9.481, 3.463, 7.548], [6.614, 1.457, 5.651], [8.233, 0.871, 7.629], [0.058, 4.29, 5.262], [7.437, 10.12, 9.851], [3.895, 3.766, 16.259], [3.865, 7.878, 9.287], [1.112, 4.947, 7.629], [1.286, 8.006, 5.982], [9.881, 1.814, 10.347], [3.674, 2.082, 10.381], [4.82, 10.1, 6.017], [6.773, 6.34, 7.415], [8.552, 3.673, 11.7], [9.83, 7.735, 9.716], [9.26, 3.594, 5.93], [5.319, 1.043, 6.507], [2.739, 2.95, 9.318], [3.692, 8.476, 12.408], [2.889, 1.737, 11.775], [9.29, 6.03, 7.612], [9.034, 8.709, 5.903], [0.013, 8.662, 5.254], [8.076, 6.075, 6.531], [2.578, 8.879, 5.593], [1.52, 6.485, 5.504], [8.101, 0.973, 6.006], [6.127, 9.772, 12.122], [2.322, 7.484, 11.975], [9.728, 7.787, 11.318], [0.712, 7.96, 11.86], [3.565, 8.89, 8.023], [4.25, 2.17, 6.111], [2.599, 3.185, 12.447], [8.54, 2.041, 15.808], [6.593, 4.984, 23.893], [4.6, 1.524, 18.149], [3.881, 5.221, 23.993], [4.554, 8.696, 20.329], [2.533, 7.518, 16.18], [4.843, 3.019, 20.696], [3.649, 0.918, 12.991], [3.997, 1.319, 24.032], [7.905, -0.13, 24.035], [6.408, 7.876, 19.559], [5.994, -0.258, 20.491], [1.146, 6.374, 15.242], [3.81, 9.108, 18.445], [6.662, 6.912, 23.207], [1.099, 3.177, 22.424], [4.959, 6.934, 24.426], [10.178, 3.102, 24.012], [0.649, 6.239, 17.345], [1.12, 8.51, 18.831], [0.648, 5.01, 19.44], [7.702, 7.542, 15.74], [6.392, 7.917, 17.199], [7.987, 0.964, 21.692], [4.925, 1.269, 15.228], [9.255, 8.692, 23.828], [4.652, 6.707, 17.438], [3.748, 4.738, 20.195], [9.717, 6.331, 15.038], [8.901, 2.198, 20.375], [7.721, 7.67, 24.6], [8.008, 5.794, 22.062], [8.871, 4.721, 23.587], [5.388, 1.568, 22.6], [4.582, -0.086, 17.022], [2.411, 1.728, 22.951], [4.591, 5.008, 22.178], [1.498, -0.055, 20.384], [2.027, 4.634, 23.43], [2.676, 10.111, 24.192], [8.18, 8.625, 22.118], [6.083, 3.49, 22.445], [7.82, 1.371, 18.966], [3.914, 6.828, 20.105], [1.247, 6.381, 20.725], [9.954, 6.381, 24.073], [3.87, 8.548, 23.662], [9.083, 6.497, 17.097], [7.678, 9.626, 19.357], [4.328, 3.269, 24.507], [5.189, 10.129, 24.153], [7.716, 2.908, 23.491], [6.755, 3.243, 17.155], [2.54, 5.221, 18.6], [2.673, 7.23, 18.136], [1.993, 3.79, 20.69], [9.082, 1.413, 23.369], [7.387, 3.52, 20.643], [-0.097, -0.036, 23.98], [5.272, 8.915, 15.837], [5.936, 2.515, 19.088], [6.525, -0.272, 22.527], [5.469, 4.987, 16.726], [9.693, 10.064, 19.678], [2.574, 6.962, 23.888], [1.384, -0.168, 22.459], [7.136, 5.912, 17.574], [0.99, 6.439, 22.681], [5.495, 8.383, 22.259], [-0.068, 1.565, 21.789], [10.177, 4.591, 21.933], [0.532, 8.408, 22.796], [3.158, 9.169, 21.843], [8.439, 8.219, 18.077], [5.328, 4.506, 18.843], [8.059, 1.025, 12.022], [7.432, 6.321, 14.048], [-0.247, 3.073, 19.206], [5.438, 6.035, 15.031], [7.951, 3.399, 16.133], [6.422, 9.931, 17.783], [0.811, 0.324, 17.961], [0.493, 4.673, 12.197], [7.333, 4.246, 15.024], [4.093, 7.689, 14.575], [2.582, 2.172, 14.814], [3.029, -0.253, 15.217], [9.3, 5.762, 19.107], [5.94, 7.288, 12.708], [0.682, 9.928, 19.195], [2.514, 3.435, 15.775], [9.104, 4.181, 16.817], [1.951, 4.56, 14.91], [1.55, 3.056, 16.858], [-0.278, 2.051, 17.283], [7.363, 5.816, 19.861], [3.611, 0.983, 14.563]]}, "notes_on_the_results": {"known_limit": "The melt's height was fixed by an assumed volume for each oxide, mostly near its crystal's, so the added thickness largely repeats that input, and says little about which volumes suit a glass. Also, the blank's own HfO₂ opens about two Si–O–Si bridges a cell, and leaves about four more oxygens on one Si, so a gain in bridges against the blank needn't mean that a layer makes any. "}, "run_times": ["melt and quench of 2 cells with the learned potential PET-MAD, 64 runs (168 atoms): 2,067 to 4,628 s each on 4 vCPUs (AMD EPYC, Intel Xeon).", "r²SCAN relaxation, 128 runs (168 atoms): 126 to 1,154 s each on 16 vCPUs (AMD EPYC, Intel Xeon).", "HSE06 single point, 4 runs (168 atoms): 426 to 1,003 s each on 16 vCPUs (AMD EPYC, Intel Xeon)."]}